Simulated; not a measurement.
{"formula": "Rb2PbZrSe4", "space_group": "P2/m", "property": "refractive index and optical absorption", "method": {"name": "r²SCAN+rVV10 by independent particles, moved to HSE06's gap, without excitons, local fields, phonons or spin–orbit coupling", "program": "dft", "known_error": "In our tests on 54 crystals with direct gaps over 1.2 eV, it missed the refractive index measured below the gap by 3% on average, while Abbe numbers were about a quarter too high, and absorption near the edge was often only half the measured."}, "notes": ["If p, d or f levels of Pb form a band edge, spin–orbit coupling mixes them, which can brighten a weak or forbidden transition, though not one that parity forbids, and can shrink the spread between polarisations.", "Coordinates of k are in the reciprocal axes of the conventional cell."], "caution": "Some of these results are doubtful; see the notes after them.", "structure": {"cell": {"a": 7.468, "b": 4.132, "c": 8.124, "beta": 106.18}, "sites": [["Rb", "1a", 0, 0, 0], ["Rb", "1e", 0.5, 0.5, 0], ["Pb", "1f", 0, 0.5, 0.5], ["Zr", "1g", 0.5, 0, 0.5], ["Se", "2m", 0.2667, 0, 0.6991], ["Se", "2n", 0.2938, 0.5, 0.3088]], "relaxed_in": "r²SCAN+rVV10", "starting_structure": "a calculated one from the Alexandria database"}, "values": {"refractive_index_at_long_wavelengths": 2.74, "electronic_permittivity": 7.5, "refractive_index_at_589_nm": 3.43, "refractive_index_at_589_nm_by_polarisation": {"nearly perpendicular to the ab plane": 2.65, "along b": 3.34, "at 3° from a": 4.16}, "birefringence_at_long_wavelengths": 0.532, "birefringence_at_589_nm": 1.503, "abbe_number": null, "onset_of_direct_absorption_at_1_per_μm_eV": 1.82, "onset_above_band_gap_eV": 0.84, "onset_of_direct_absorption_at_10_per_μm_eV": 2.23, "direct_absorption_at_589_nm_per_μm": 4.8, "efficiency_of_an_ideal_solar_cell_0.5_μm_thick_by_direct_absorption_percent": 13.2}, "ground_state": {"method": "r²SCAN+rVV10", "program": "dft", "energy_above_hull_meV_per_atom": 15, "magnetic_order": "none"}, "notes_on_the_results": {"notes": ["Every transition is moved up by 0.37 eV, which makes the least direct gap 1.14 eV, as in HSE06. The band gap in HSE06 is 0.98 eV, and without phonons nothing is absorbed between the two.", "The transition across r²SCAN+rVV10's least direct gap, at the zone-boundary point k = (0.5, 0, 0), is weak: its Kane energy 2|p|²/m is 0.02 eV, as a mean over polarisations. The first transition at that point whose mean Kane energy is 1 eV or more lies 0.97 eV higher.", "Direct absorption that is under 1 per μm, but can still matter in a thick piece, begins at the least direct gap of 1.14 eV.", "Some polarisation reaches 1 per μm at 1.76 eV, and at 2.36 eV all of them do, a spread of 0.60 eV. The first polarisation lies along b and the last perpendicular to the ab plane, 90° apart.", "Up to 8 eV, the mean ε₂, smoothed by 0.1 eV, has peaks of 9.9 at 2.6 eV and 9.7 at 5.6 eV.", "Light of 589 nm lies above the direct gap, so the index there is the real part of a complex one, which we haven't tested and which can change fast with the wavelength. The mean index rises by 0.0839 from 656 to 486 nm, for an Abbe number of 29.0, which doesn't count, since the crystal absorbs at or near those wavelengths.", "Sunlight (AM1.5G) offers 49.4 mA/cm² above the band gap of 0.98 eV, of which a film 500 nm thick on a mirror, with no reflection at its front, absorbs 21.4 by direct transitions. With only the radiative loss of a perfect absorber with that gap, a film's efficiency would be 13.2%.", "The onsets share the error of HSE06's gap. In our tests on 27 semiconductors to which it gave under 1 eV, HSE06 missed the measured gap by 0.2 eV on average.", "The remaining notes are on the crystal's structure and ground state.", "Spin–orbit coupling narrows the gap in r²SCAN+rVV10 little, if at all. In our tests on such compounds of Pb, Bi or Po, that gap was typically 20 to 30% narrower than HSE06's, which may itself be too wide."]}, "run_times": {"this_property": ["HSE06 single point with band energies (8 atoms, 72 k-points, bands at 3 k-points): 23 s on 16 vCPUs (Intel Xeon).", "r²SCAN+rVV10 single point with independent-particle optics (8 atoms, 140 k-points, 70-point k-mesh for the optics, 102 bands, k·p interpolation between the k-points): 1.9 min on 4 vCPUs (Intel Xeon).", "r²SCAN+rVV10 single point with independent-particle optics (8 atoms, 140 k-points, 1 k-point for the optics, 19 empty bands): 25 s on 4 vCPUs (Intel Xeon).", "Together these used 15 vCPU-minutes."]}}